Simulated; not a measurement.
{"formula": "CuZn2GaSe4", "space_group": "I-42m", "property": "self-trapping of a carrier as a small polaron", "of": {"carrier": "electron"}, "method": {"name": "r²SCAN supercell at one k-point, searched from several distortions in PBEsol, with the carrier's self-interaction avoided by taking its energy from an orbital of the distorted, neutral cell and its forces from a run with a twentieth of it, and corrected for the cell's size", "program": "VASP 6.6.1, with our DFT code for the permittivities, and pydefect 0.10.1 for the correction", "known_error": "In 34 cases in oxides and halides, of which only three were free holes, it agreed with measurement on whether a carrier traps itself."}, "notes": ["A starting distortion around a single atom was calculated for Ga, and for no other element.", "The remaining notes are on the crystal's structure and ground state.", "r²SCAN puts Cu's and Ag's filled d levels too high, so such a compound's gap is typically 0.6 to 1.1 eV too narrow, and can close."], "structure": {"cell": {"a": 5.641, "c": 11.197}, "sites": [["Cu", "2a", 0, 0, 0], ["Zn", "4d", 0, 0.5, 0.25], ["Ga", "2b", 0, 0, 0.5], ["Se", "8i", 0.2492, 0.2492, 0.1226]], "relaxed_in": "r²SCAN", "starting_structure": "a calculated one from the Materials Project"}, "values": {"trapping_energy_eV": 0.0}, "ground_state": {"method": "r²SCAN", "program": "our DFT code", "energy_above_hull_meV_per_atom": 4, "magnetic_order": "none"}, "notes_on_the_results": {"notes": ["The supercell has 48 atoms, and its images lie 10.5 Å apart. In that cell, at one mean-value k-point, away from Γ, VASP relaxed one starting distortion with PBEsol, in which it never bound the electron, and then that one with r²SCAN. In r²SCAN, at that k-point, the undistorted cell's lowest empty orbital is 53% on Se, 23% on Ga, 14% on Zn and 9% on Cu, counting only what lies within spheres about the atoms, which would miss much of it if it is s-like.", "No self-trapped electron was found. Held on a single Ga (one with 4 Se neighbours), it costs 0.84 eV more than a free electron at the conduction-band bottom, and is on the verge of spreading out. So the trapping energy is given as 0. A large polaron, wider than the cell, isn't ruled out."]}, "run_times": {"this_property": ["Our DFT code, r²SCAN single point (8 atoms, 75 k-points): 8 s on 4 vCPUs (Intel Xeon 6975P-C).", "Our DFT code, r²SCAN DFPT Γ-point phonons, permittivity and Born charges with their ground state (8 atoms, 147 k-points, 8×8×8 k-mesh for the density and further k-points of its own for the field's response): 67 s on 16 vCPUs (AMD EPYC).", "pydefect, finite-size charge corrections, 2 runs: 3 s each on 4 vCPUs (AMD EPYC)."]}}